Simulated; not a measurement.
{"formula": "Pd4Cu5Al", "space_group": "P-1", "property": "electric field gradients and quadrupole couplings", "method": {"name": "r²SCAN", "program": "our DFT code", "known_error": "In our tests on 74 crystals, 83 quadrupole couplings of various elements lay typically 10% from the measured ones, and within 25% four times in five, though small ones can be far off."}, "notes": ["The gradients are for atoms at rest. Vzz is the tensor's principal value of largest size. A coupling is the size of eQVzz/h, for the isotope's tabulated quadrupole moment Q (Stone, IAEA, INDC(NDS)-0833, 2021). A site's number counts its element's sites in the structure's order."], "caution": "Some of these results are doubtful; see the notes after them.", "structure": {"cell": {"a": 4.367, "b": 5.238, "c": 6.165, "alpha": 75.86, "beta": 73.73, "gamma": 80.55}, "sites": [["Pd", "2i", 0.1849, 0.7934, 0.6126], ["Pd", "2i", 0.3828, 0.5997, 0.1999], ["Cu", "1a", 0, 0, 0], ["Cu", "2i", 0.2131, 0.2871, 0.603], ["Cu", "2i", 0.4108, 0.0893, 0.1962], ["Al", "1c", 0, 0.5, 0]], "relaxed_in": "r²SCAN", "starting_structure": "a calculated one from the Alexandria database"}, "values": {"sites": {"Pd1": {"Vzz_1e21_V_per_m2": 3.91, "asymmetry": 0.54, "isotope": "105Pd", "quadrupole_coupling_size_MHz": 62.4, "highest_NQR_line_MHz": 17.8}, "Pd2": {"Vzz_1e21_V_per_m2": 4.63, "asymmetry": 0.41, "isotope": "105Pd", "quadrupole_coupling_size_MHz": 73.8, "highest_NQR_line_MHz": 21.5}, "Cu1": {"Vzz_1e21_V_per_m2": 3.76, "asymmetry": 0.4, "Vzz_axis": "at 71° to its shortest bond (to Cu)", "isotope": "63Cu", "quadrupole_coupling_size_MHz": 20.0, "highest_NQR_line_MHz": 10.3}, "Cu2": {"Vzz_1e21_V_per_m2": 1.22, "asymmetry": 0.67, "Vzz_axis": "at 41° to its shortest bond (to Cu)", "isotope": "63Cu", "quadrupole_coupling_size_MHz": 6.47, "highest_NQR_line_MHz": 3.47}, "Cu3": {"Vzz_1e21_V_per_m2": 0.97, "asymmetry": 0.69, "Vzz_axis": "at 66° to its shortest bond (to Cu)", "isotope": "63Cu", "quadrupole_coupling_size_MHz": 5.18, "highest_NQR_line_MHz": 2.79}, "Al": {"Vzz_1e21_V_per_m2": 1.73, "asymmetry": 0.19, "isotope": "27Al", "quadrupole_coupling_size_MHz": 6.12, "highest_NQR_line_MHz": 1.82}}}, "ground_state": {"method": "r²SCAN", "program": "our DFT code", "energy_above_hull_meV_per_atom": 30, "magnetic_order": "none"}, "notes_on_the_results": {"notes": ["By Löwdin's projections, Cu1's d orbitals hold 9.78 electrons, and dxy + dx²−y² − (dxz + dyz)/2 − dz² is +0.02, with z along the axis of Vzz; Cu2's d orbitals hold 9.77 electrons, and dxy + dx²−y² − (dxz + dyz)/2 − dz² is +0.01, with z along the axis of Vzz; Cu3's d orbitals hold 9.78 electrons, and dxy + dx²−y² − (dxz + dyz)/2 − dz² is 0.00, with z along the axis of Vzz. These counts move charge from anions to cations, so they compare only between sites with like neighbours, and to about 0.03 electron. A positive imbalance makes Vzz more positive, but uneven p orbitals, which aren't counted, often outweigh it.", "The gradient at Pd1 and Pd2 is what is left of large parts that cancel. In our repeats of gradients over 0.3 × 10²¹ V/m² that passed our other checks, our DFT code's and VASP's sizes differed by over a quarter at 3 of 36 sites of Pd and 12 of 55 of Pt.", "At Pd1, Pd2 and Al, a coarser mesh of k-points may change the gradient by up to a quarter, or by 0.04 × 10²¹ V/m² where it is small."]}, "run_times": {"this_property": ["Our DFT code, r²SCAN single point with electric field gradients, 2 runs (10 atoms): 61 s (1,440 k-points) and 2.8 min (3,080 k-points) on 16 vCPUs (AMD EPYC).", "Our DFT code, r²SCAN single point (10 atoms, 728 k-points): 43 s on 16 vCPUs (AMD EPYC).", "Together these used 73 vCPU-minutes."]}}